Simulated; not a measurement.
{"formula": "AgGaSnSe4", "space_group": "I-4", "property": "relaxed structure and formation energy", "method": {"name": "r²SCAN+rVV10", "program": "dft", "known_error": "On compounds with a large volume per atom in our tests, it missed measured formation enthalpies by 0.06 eV per atom and volumes by 1.7% on average. Its competing phases and elements may have used one too. Put on one zero, their energies agreed within 0.13 meV per atom in nine of ten, but about one magnetic run in fifty ended in another state."}, "notes": ["A learned potential took the relaxation's first steps, and DFT finished it. No distortion of lower symmetry was looked for, except any that an order of spins or orbitals brings, so the crystal may be unstable against one.", "The values with spin–orbit coupling rest on a further run, with no atom moved. All the others leave it out.", "The hull is built from a list of measured and predicted phases of these elements, in the same method. Most of those were relaxed by a learned potential and then loosely by DFT, which in a few left the potential's cell as it was.", "In our tests the cohesive energies of 22 transition metals missed by 0.4 eV per atom on average, and a compound carries its elements' errors in proportion.", "Our list of phases has no other structure of this formula, so none was compared.", "The relaxed crystal is itself among the listed phases, one from the Materials Project.", "r²SCAN+rVV10 puts Cu's and Ag's filled d levels too high, so such a compound's gap is typically 0.6 to 1.1 eV too narrow, and can close."], "values": {"formation_energy_eV_per_atom": -0.473, "energy_above_hull_meV_per_atom": 11, "cohesive_energy_eV_per_atom": 3.4, "band_gap_eV": 1.31, "gap_is_direct": true, "least_direct_gap_eV": 1.31, "density_g_per_cm3": 5.44, "volume_Å3_per_atom": 26.7, "magnetic_order": "none", "formation_energy_with_spin_orbit_eV_per_atom": -0.47, "band_gap_with_spin_orbit_eV": 1.21, "least_direct_gap_with_spin_orbit_eV": 1.21, "dimensions_of_bonding": 3, "is_polar": false, "nearest_neighbours_Å": {"Ga–Se": 2.42, "Sn–Se": 2.55, "Ag–Se": 2.63}, "neighbours": {"Ag": "4 Se at 2.63 Å [AgSe₄ tetrahedron]", "Ga": "4 Se at 2.42 Å [GaSe₄ tetrahedron, angles 103 to 123°]", "Sn": "4 Se at 2.55 Å [SnSe₄ tetrahedron, angles 105 to 112°]", "Se": "1 Ga at 2.42 Å, 1 Sn at 2.55 Å and 1 Ag at 2.63 Å"}, "shortest_distances_of_other_pairs_Å": {"Ag–Ga": 3.99, "Ga–Sn": 3.99}, "lowest_mixture_of_other_formulas": [{"formula": "AgGaSe2", "space_group": "I-42d", "share_of_atoms": 0.571, "formation_energy_eV_per_atom": -0.515, "structure_is_from": "the Materials Project"}, {"formula": "SnSe2", "space_group": "P-3m1", "share_of_atoms": 0.429, "formation_energy_eV_per_atom": -0.443, "structure_is_from": "the Materials Project"}], "energy_above_that_mixture_meV_per_atom": 11}, "measured": ["Measured on AgGaSnSe4 (tetragonal): band gap 1.7 eV.", "Measured on AgGaSnSe4 (tetragonal): density 5.419 g/cm³ (calculated from X-ray cell)."], "structure": {"cell": {"a": 5.878, "c": 10.817}, "sites": [["Ag", "2a", 0, 0, 0], ["Ga", "2c", 0, 0.5, 0.25], ["Sn", "2b", 0, 0, 0.5], ["Se", "8g", 0.2379, 0.2498, 0.6432]], "relaxed_in": "r²SCAN+rVV10", "before_relaxation": {"source": "a calculated one from the Materials Project", "space_group": "I-4", "cell": {"a": 6.038, "c": 10.969}, "sites": [["Ag", "2a", 0, 0, 0], ["Ga", "2c", 0, 0.5, 0.25], ["Sn", "2b", 0, 0, 0.5], ["Se", "8g", 0.2436, 0.2439, 0.6407]]}}, "notes_on_the_results": {"notes": ["Through its 4 Se, Ag shares corners with 4 Ga and 4 Sn. Through its 4 Se, Ga shares corners with 4 Ag and 4 Sn. Through its 4 Se, Sn shares corners with 4 Ag and 4 Ga.", "The formation energy is relative to fcc Ag, α-Ga, grey Sn and trigonal Se.", "No moments survive from a start with parallel spins.", "The band gap is direct, at Γ."]}, "run_times": {"relaxation_and_ground_state": ["r²SCAN+rVV10 single point, 3 runs (7 atoms): from 8 s (32 k-points) to 18 s (200 k-points) on 4 vCPUs (AMD EPYC), summing to 43 s.", "r²SCAN+rVV10 relaxation (7 atoms, 4×4×4 k-mesh, 6 steps): 21 s on 4 vCPUs (AMD EPYC).", "r²SCAN+rVV10 single point with band energies, 2 runs (7 atoms, 4×4×4 k-mesh): 9 s (bands at 3 k-points) and 22 s (bands at 62 k-points) on 4 vCPUs (AMD EPYC).", "r²SCAN+rVV10+SOC single point with band energies (7 atoms, 32 k-points, bands at 8 k-points): 22 s on 4 vCPUs (AMD EPYC).", "Together these used 7.8 vCPU-minutes."]}}